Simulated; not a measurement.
{"formula": "Cs2SnI6", "space_group": "Fm-3m", "property": "the band gap in LAK, TASK, mTASK or HLE17, semilocal stand-ins for a hybrid", "method": {"name": "a meta-GGA made for gaps, starting from the crystal as relaxed in r²SCAN+rVV10", "program": "VASP 6.6.1", "settings": {"functional": "TASK"}, "run_in": "TASK", "in_general": "Each meta-GGA is self-consistent on the ground state's structure and magnetic order, without spin–orbit coupling. In our tests against measured gaps, mean errors for s–p semiconductors and wide-gap insulators were: TASK +0.1 and −0.5 eV, mTASK +0.4 and +0.5, LAK −0.2 and −2.4, HLE17 −0.3 and −1.7, and r²SCAN −0.6 and −2.5. All were low for oxides with empty d shells, and TASK averaged −0.7 in oxides and fluorides. VASP gives the levels, and our own scripts find the band edges. Any check in GPAW calls Libxc through a wrapper of our own for LAK and HLE17, and makes some of its PAW files afresh."}, "values": {"band_gap_in_TASK_in_eV": 0.77, "excess_of_the_least_direct_gap_over_the_band_gap_in_TASK_in_eV": 0}, "structure": {"cell": {"a": 11.613}, "sites": [["Cs", "8c", 0.25, 0.25, 0.25], ["Sn", "4a", 0, 0, 0], ["I", "24e", 0.2474, 0, 0]], "relaxed_in": "r²SCAN+rVV10", "starting_structure": "a measured one from the Crystallography Open Database"}, "notes_on_the_results": {"notes": ["Band gap in TASK, by VASP, on the structure that r²SCAN+rVV10 gave: 0.77 eV, direct, at Γ.", "Band gap in r²SCAN+rVV10 itself, by our DFT code in the ground state: 0.26 eV, direct, at Γ."]}, "run_times": {"this_calculation": ["VASP, TASK ground state and band-edge search (9 atoms, 4×4×4 k-mesh): 2.7 min on 16 vCPUs (AMD EPYC)."]}}